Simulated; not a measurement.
{"formula": "La2TeF4", "space_group": "R-3m", "property": "lattice thermal conductivity", "of": {"temperature_K": 300}, "method": {"name": "the phonons' Boltzmann equation with three-phonon, four-phonon and isotope scattering, and wave-like tunnelling between branches, on forces from r²SCAN", "program": "The DFT code, phono3py 4.13 and FourPhonon 1.3, with our own scripts for the force constants", "known_error": "In our test of r²SCAN near 300 K on 44 crystals that are bonded in three dimensions, it lay typically 13% above single crystals' measured values and 50% above polycrystals', and one in ten was off by a factor of 2."}, "notes": ["The crystal is taken as perfectly ordered, and any mixing of its elements on one kind of site, as in a solid solution, would usually lower the conductivity, and greatly if their masses differ widely.", "The conductivity is a mean over directions, for the perfect lattice as it is at 0 K, whether or not that survives to this temperature.", "The force constants were fitted to the forces in 114 randomly displaced supercells, with Born charges found by perturbation theory with r²SCAN.", "The strongest bonds set the cubic forces' share, which says little of a loosely held atom.", "The carriers' medians are weighted by the heat that each mode carries, and that of the free path needn't be the product of the other two. These medians follow whichever modes still carry the heat, so more scattering can raise them.", "Branches are counted from the lowest at each wavevector.", "The phonons' mesh has 1,521 wavevectors, and a listed mode's share of the heat is that of all its equivalent wavevectors together. The modes nearest Γ also stand for the longer waves that the mesh misses, so their shares, and those of the lowest frequencies, depend on the mesh.", "Tunnelling between branches is in the conductivity, and is left out of the shares of the heat and of the medians.", "The grains' walls are taken to scatter every phonon. The values by axis within one grain have the bulk crystal's tunnelling.", "Wavevectors q are in the reciprocal axes of the conventional cell.", "The values leave out spin–orbit coupling.", "The remaining notes are on the crystal's structure and ground state.", "The gap of a halide in r²SCAN is typically 25 to 35% too narrow, by our tests.", "With spin–orbit coupling a gap in r²SCAN is usually too narrow, so it needn't be nearer the real one than the gap without."], "structure": {"cell": {"a": 4.229, "c": 24.536}, "sites": [["La", "6c", 0, 0, 0.2384], ["Te", "3a", 0, 0, 0], ["F", "6c", 0, 0, 0.1396], ["F", "6c", 0, 0, 0.4356]], "relaxed_in": "r²SCAN", "starting_structure": "a calculated one from the Alexandria database"}, "values": {"conductivity_W_per_m_K": 2.8, "conductivity_by_axis_W_per_m_K": {"a": 2.9, "b": 2.9, "c": 2.5}, "isotopically_pure_conductivity_W_per_m_K": 2.8, "conductivity_in_100_nm_grains_W_per_m_K": 2.2, "conductivity_by_axis_within_one_100_nm_grain_W_per_m_K": {"a": 2.4, "b": 2.4, "c": 1.8}, "frequency_below_which_heat_is_carried_in_100_nm_grains_cm-1": {"50%": 67, "90%": 163}, "percent_of_heat_by_the_lowest_three_branches_in_100_nm_grains": 59, "lattice_thermal_diffusivity_mm2_per_s": 1.3, "isochoric_heat_capacity_MJ_per_m3_K": 2.1, "heat_carriers": {"median_free_path_nm": 14, "median_speed_km_per_s": 2.3, "median_lifetime_ps": 6.0, "percent_of_heat_capacity_that_carries_half_the_heat": 1.6}, "frequency_below_which_heat_is_carried_cm-1": {"50%": 60, "90%": 139}, "percent_of_heat_by_frequency_cm-1": {"0 to 25": 16, "25 to 50": 25, "50 to 75": 24, "75 to 100": 15, "100 to 125": 8, "125 to 150": 3, "150 to 175": 2, "175 to 200": 2, "200 to 225": 1, "over 225": 4}, "percent_of_heat_by_branch": {"1": 19, "2": 25, "3": 22, "4": 7, "5": 7, "6": 3, "7 to 21": 17}, "modes_that_carry_the_most_heat": [{"branch": 3, "at": "q = (1/13, 0, 0)", "equivalent_wavevectors": 6, "frequency_cm-1": 36, "speed_km_per_s": 4.9, "lifetime_ps": 14, "percent_of_heat": 3.6}, {"branch": 3, "at": "q = (0, 0, 1/3)", "equivalent_wavevectors": 2, "frequency_cm-1": 22, "speed_km_per_s": 4.8, "lifetime_ps": 51, "percent_of_heat": 2.6}, {"branch": 3, "at": "q = (0, 1/13, 1/3)", "equivalent_wavevectors": 6, "frequency_cm-1": 38, "speed_km_per_s": 4.5, "lifetime_ps": 14, "percent_of_heat": 2.3}, {"branch": 1, "at": "q = (1/13, 0, 0)", "equivalent_wavevectors": 6, "frequency_cm-1": 16, "speed_km_per_s": 2.3, "lifetime_ps": 37, "percent_of_heat": 2.2}, {"branch": 3, "at": "q = (1/13, 0, 1/3)", "equivalent_wavevectors": 6, "frequency_cm-1": 41, "speed_km_per_s": 4.7, "lifetime_ps": 12, "percent_of_heat": 2.1}, {"branch": 2, "at": "q = (1/13, 0, 0)", "equivalent_wavevectors": 6, "frequency_cm-1": 18, "speed_km_per_s": 2.6, "lifetime_ps": 27, "percent_of_heat": 2.0}, {"branch": 2, "at": "q = (1/13, 0, 1/3)", "equivalent_wavevectors": 6, "frequency_cm-1": 23, "speed_km_per_s": 3.0, "lifetime_ps": 26, "percent_of_heat": 1.9}, {"branch": 2, "at": "q = (0, 1/13, 1/3)", "equivalent_wavevectors": 6, "frequency_cm-1": 25, "speed_km_per_s": 3.0, "lifetime_ps": 23, "percent_of_heat": 1.8}], "heat_capacity_weighted_anharmonic_linewidth_percent_of_frequency": 3.4, "cubic_forces_at_classical_thermal_displacements_percent_of_harmonic": 16, "four_phonon_percent_of_heat_carrying_phonons_scattering": 8, "tunnelling_percent_of_conductivity": 10}, "ground_state": {"method": "r²SCAN", "program": "dft", "energy_above_hull_meV_per_atom": 0, "magnetic_order": "none"}, "notes_on_the_results": {"notes": ["The conductivity would be 9% higher without four-phonon scattering, and unchanged in the relaxation-time approximation.", "Our own correction for the longest sound waves, which phono3py's mesh samples poorly, gives 8% of the conductivity.", "Tunnelling isn't calculated again for the mean values without four-phonon scattering, with one isotope of each element and in grains, but is held at 0.27 W/(m K).", "By the fitted force constants, the lowest optical mode at Γ is 75 cm⁻¹, moving the atoms mostly perpendicular to c, with 93% of its kinetic energy on La; and the lowest mode of the waves that double the cell, at q = (0, 0, 3/2), is 44 cm⁻¹, moving the atoms mostly perpendicular to c, with 49% of its kinetic energy on Te and 47% on La.", "A separate calculation of its harmonic spectrum, by frozen waves, found no imaginary mode at its own wavevectors."]}, "run_times": {"this_property": ["Drawing of randomly displaced supercells: 1 s on 4 vCPUs (AMD EPYC).", "r²SCAN single point, 118 runs: from 9 s (21 atoms, 2×2×2 k-mesh) to 31 s (35 atoms, 2×2×2 k-mesh) on 4 vCPUs (AMD EPYC), summing to 34 min.", "r²SCAN DFPT permittivity and Born charges with their ground state (7 atoms, 196 k-points, further k-points of its own for the field's response): 30 s on 16 vCPUs (Intel Xeon).", "phono3py and FourPhonon, phonon Boltzmann transport with three-phonon scattering and randomly sampled four-phonon processes, after a fit of force constants to given forces (7 atoms, 1,521 three-phonon q-points): 4.2 min on 16 vCPUs (AMD EPYC).", "Together these used 3.5 vCPU-hours."]}}